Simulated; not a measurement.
{"formula": "Ba6InSi2", "space_group": "Immm", "property": "magnetic ground state among collinear orders", "method": {"name": "r²SCAN", "program": "dft", "known_error": "On metals with no moment on V to Ni or in an f shell in our tests, it told rightly whether a magnet has a net moment or is an antiferromagnet in 4 of 7, gave moments to 7 of 18 that have no magnetic order, and made weak magnets' moments several times too large. Its competing phases and elements may have used any of our builds. Put on one zero, their energies agreed within 0.13 meV per atom in nine of ten, but about one magnetic run in fifty ended in another state."}, "notes": ["The moments are spins alone, and a site's is that within a sphere whose radius is about 0.4 of its atom's shortest bond.", "A label such as Ba1 counts that element's sites, in the structure's order."], "caution": "Some of these results are doubtful; see the notes after them.", "structure": {"cell": {"a": 11.251, "b": 11.533, "c": 11.845}, "sites": [["Ba", "8l", 0, 0.207, 0.2284], ["Ba", "8m", 0.3042, 0, 0.3246], ["Ba", "8n", 0.2886, 0.1787, 0], ["In", "2a", 0, 0, 0], ["In", "2c", 0.5, 0.5, 0], ["Si", "4g", 0, 0.3882, 0], ["Si", "4j", 0.5, 0, 0.1039]], "relaxed_in": "r²SCAN", "starting_structure": "a calculated one from the Alexandria database"}, "values": {"magnetic_order": "antiferromagnetic", "kind_of_order_is_decided_in_this_method": true, "net_moment_μB_per_formula_unit": 0.0, "site_moments_μB": {"Ba1": [0.1, -0.1, 0.02, -0.02], "Ba2": [0.05, -0.05], "Ba3": [0.06, -0.06, 0.0], "In1": [0.33, -0.33], "In2": [0.3, -0.3]}, "list_of_orders": [{"order": "the ground state's order (spins opposed in half of the In1–In2 pairs at 5.92 Å and half at 8.05 Å)", "energy_meV_per_magnetic_atom": -55}, {"order": "parallel spins", "energy_meV_per_magnetic_atom": 0}, {"order": "spins opposed in all of the In1–In2 pairs at 5.92 Å and all at 8.05 Å", "energy_meV_per_magnetic_atom": 0.5}, {"order": "spins opposed in none of the In1–In2 pairs at 5.92 Å and half at 8.05 Å", "energy_meV_per_magnetic_atom": 51}]}, "ground_state": {"method": "r²SCAN", "program": "dft", "energy_above_hull_meV_per_atom": 46}, "notes_on_the_results": {"notes": ["By their coarse meshes of k-points, the list's energies can be several meV off.", "Spins are opposed in half of the In1–In2 pairs at 5.92 Å and in half at 8.06 Å. The spins form (101) layers 4.1 Å apart, two up and two down. DFT often gives a metal weak moments that the real one lacks, so this one's may not be real.", "This is the lowest state found from eight collinear starts. The list's distances and energies, per In, are from rougher runs with fewer k-points, on the structure relaxed from parallel spins. With the two compared states relaxed and with the full k-points, this state lies 59 meV per In below parallel spins. The list leaves out further states, from +64 up.", "In its magnetic order, a distortion strains the crystal by up to 0.3% and shifts atoms by up to 0.05 Å, which is averaged out in the structure that is given."]}}